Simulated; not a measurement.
{"film": "amorphous TiO₂", "gas": "H₂", "method": "Plane-wave PAW DFT in VASP 6.6.1, at Γ, in fixed periodic cells with one neutral molecule or atom of the gas. The learned potential PET-MAD-S 1.6, with D3, proposed the sites and paths, and chose the optimiser's steps. Any structure here was then relaxed on r²SCAN+rVV10's own forces, with a cutoff of 400 eV and VASP's standard PAW datasets for most non-metals. Those settings also gave the vibrations, and leave multiple bonds such as N₂'s about 1% too long. Energies are single points at those structures, with more accurate datasets and a cutoff of 600 eV, in r²SCAN+rVV10, rev-vdW-DF2, PBE0-D3(BJ) and r²SCAN. The last lacks long-range dispersion, and any of them may prefer another site or path than the first's. Spin is assumed to be absent. Energies have no zero-point or thermal term, unless they say so.", "cells": "The film is modelled by 6 periodic cells, with no surface, which were chosen from 8 for a low energy and a wide gap. First the learned potential PET-MAD-S 1.6 quenched them from the melt at a median of about 50 K/ps, with springs to keep hot anions from pairing. r²SCAN, in an earlier build of our DFT code, then aged each by keeping whichever of over 100 local disturbances lowered it, and r²SCAN+rVV10 relaxed it to zero stress. This case tried 5 of them, with their atoms relaxed again in VASP.", "check_against_measurements": "This case has no verdict of its own. r²SCAN+rVV10's medians, with zero-point energy, were compared with measurements by marks that were set beforehand. Plain, melt-quenched amorphous SiO₂ passes, against silica glass. For He, Ne, H₂, O₂, Ar and N₂ the barriers to diffusion are off by 0.11 eV (14%) on average, and the permeabilities, at 200 to 1,000 °C, by a factor of 5. With Kr too, the permeabilities' activation energies are off by 0.16 eV (19%). Ar's barriers are too high, and O₂'s and N₂'s too low. SiO₂ of ordinary density that was built by bond switching is too open: its permeabilities are about 30 times too high, and their activation energies just miss their mark of 25%. A looser set of four barriers to diffusion, whose real films may differ from these cells, is off by 44%, and misses its mark of 35%. He's in amorphous ZrSiO₄ is within 1%, and water's is too low by under 10% in SiO₂ and by about a quarter in porous SiCOH, but H₂'s in hydrogenated carbon is six times too high. Against membranes that probably have pores or defects, with no mark, the activation energies of He and H₂ in SiC:H are six to eight times too high, and in the most methylated SiCOH, He's is about 20% too high and CO₂'s a third of the measured one. So a deposited film may pass a gas far more easily than these cells do.", "known_errors": "These are of the barrier to permeation in r²SCAN+rVV10, with percentages of the values' mean size. A case's cells scatter by 0.42 eV (37%) on average, as a standard deviation, so a median of five is itself rough. In cells of 22 films, nearly all of light elements, eight k-points or single points in a second code (our DFT code) each moved it by under 0.01 eV (under 1%) on average. Relaxing at the final settings moved it by 0.02 eV (1%), mostly through one cell that fell by a fifth. In the learned potential, eight copies of the cell with one molecule lowered it by 0.04 eV (3%) on average, and by up to 0.12 eV, in the 20 that converged. A harder search from another seed gave the same value, to 0.03 eV, in 24 of 28 cells, a lower one in two, a higher one in one, and no path in one. ", "film_alone": {"atoms_in_a_cell": {"O": 72, "Ti": 36}, "density_g_per_cm3": 3.84, "median_gap_at_Γ_eV": {"r²SCAN+rVV10": 3.0, "rev-vdW-DF2": 2.62, "PBE0-D3(BJ)": 4.96, "r²SCAN": 2.99}}, "definitions": "A cell's path is the lowest that was found on which the gas can go on without end, in any one direction, through the periodic film. A window is a narrow place between two voids, and a top is a maximum of the energy along a path. The barrier to permeation is the highest top's energy minus the free gas's, and is negative where the whole path lies below that. The barrier to diffusion is that top's energy minus the cell's lowest site's, for a gas that has come to equilibrium among the sites. The gas has to stay whole, with no new covalent bond, though it may bind to a metal's ion, and H₂O, NH₃, HF and H₂ to any cation. Nothing here includes pinholes, cracks, grain boundaries, pores wider than a cell or transport after a reaction, any of which can carry far more in a real film. The potential searched the windows, dropping any hop in which the gas reacts, and it alone shows that a path joins up. DFT converged those of its tops that could be the highest, and their rivals, and then relaxed to both sides of the highest. A ring is a loop of the film's bonds at that top. The gas is followed in straight lines from the top to the minima on both sides, and may cross the smallest ring well before or after the top, which counts only if that ring is still whole. A larger ring is also named if one was found around the gas at the top. A top's lowest vibration is taken for the one along the path, and is left out. The gas's vibrations are harmonic, with the film held. One whose force constant is negative or under 0.05 eV/Å² is listed as soft, and is raised to that wherever it's used. The film's strain energy is that of its atoms as they stand, with the gas taken away, minus the relaxed film's. Two of the film's atoms count as bonded up to 0.33 Å beyond their covalent radii's sum, but not a metal to a metal, Si or Ge, nor two cations that only share an edge. A bond is listed as broken or made only if their distance also changes by more than 0.5 Å.", "cells_with_a_value": 5, "doubts": ["Some of these results are doubtful; see the notes after them."], "median_barrier_to_permeation_eV": {"r²SCAN+rVV10": 1.44, "rev-vdW-DF2": 1.49, "PBE0-D3(BJ)": 1.4, "r²SCAN": 1.57}, "methods_with_dispersion_agree_on_that": {"on_the_sign": true, "spread_eV": 0.09, "as_a_percent_of_r²SCAN+rVV10's": 6}, "median_barrier_to_diffusion_eV": {"r²SCAN+rVV10": 1.3, "rev-vdW-DF2": 1.28, "PBE0-D3(BJ)": 1.3, "r²SCAN": 1.3}, "r²SCAN+rVV10's_medians_with_the_gas's_zero-point_energy_eV": {"permeation": 1.63, "diffusion": 1.38}, "rough_permeability": {"about": "By transition-state theory at each cell's highest top alone: (kT/h) × (q_top/q_gas) × exp(−E/kT) × L²/(3V) ÷ RT. E is the barrier to permeation with no zero-point energy, L the path's repeat and V the cell's volume. q_top is the partition function of the gas's vibrations there, less the lowest, and q_gas the free ideal gas's in a unit volume, both from the bottoms of their wells. Every method takes r²SCAN+rVV10's vibrations. For a dilute gas, the flux through a film is this times the difference in pressure, divided by the thickness. It leaves out other paths and tops, tunnelling, the film's own motion and any change in the film on heating. It's therefore uncertain by a power of ten at best, and by many where the barrier is high, the film is cold or the cells differ.", "median_log10_of_mol_per_m_s_Pa": {"25 °C": {"r²SCAN+rVV10": -40.3, "rev-vdW-DF2": -40.9, "PBE0-D3(BJ)": -39.2, "r²SCAN": -42.4}, "200 °C": {"r²SCAN+rVV10": -30.4, "rev-vdW-DF2": -30.9, "PBE0-D3(BJ)": -29.7, "r²SCAN": -31.8}, "400 °C": {"r²SCAN+rVV10": -25.5, "rev-vdW-DF2": -25.8, "PBE0-D3(BJ)": -24.9, "r²SCAN": -26.4}}, "r²SCAN+rVV10's_in_each_cell": {"25 °C": [-45.3, -36.3, -42.0, -40.3, -40.0], "200 °C": [-33.6, -27.9, -31.4, -30.4, -30.2], "400 °C": [-27.7, -23.6, -26.1, -25.5, -25.3]}}, "by_cell": {"cell 1": {"search": "The potential tried 73 windows and relaxed 90 hops among 45 sites, in 65,450 force calls. The path repeats after 11.1 Å. DFT was run at 5 of its 11 tops, and at 9 of rival paths. It found a dip beside the highest, and so searched on beyond that.", "highest_top": {"energy_above_the_free_gas_eV": {"r²SCAN+rVV10": 1.72, "rev-vdW-DF2": 1.78, "PBE0-D3(BJ)": 1.57, "r²SCAN": 1.83}, "r²SCAN+rVV10": {"it_is": "a converged saddle", "zero-point_energy_above_the_free_gas's_eV": 0.2, "gas's_wavenumbers_per_cm": [600, 870, 940, 1050, 4180], "gas's_bonds_Å": [0.749], "nearest_contacts_Å": "H···O 1.85, H···O 1.88, H···O 2.00, H···O 2.10, H···Ti 2.15, H···O 2.16", "gas's_Bader_charge": 0.0, "from_its_centre_to_the_untouched_film's_nearest_atom_Å": 1.64, "film's_largest_move_Å": "O 0.53", "film's_strain_energy_eV": 0.58, "film's_bonds_changed": "none", "gas's_atoms_from_its_centre_Å": "H -0.21 0.31 -0.03; H 0.21 -0.31 0.03", "film's_atoms_within_4_Å_of_that_centre": "Ti 0.33 0.37 2.07; O 0.15 2.00 -0.71; O 0.90 -1.38 1.41; O -1.67 -0.72 1.19; O 1.74 -0.70 -1.19; O -1.65 0.18 -1.56; O 1.93 1.02 0.92; Ti -1.93 -1.37 -0.41; Ti 1.86 1.49 -0.90; O -0.81 1.88 1.98; Ti -1.52 2.16 -1.37; Ti 2.54 -1.68 0.30; O -1.04 -2.94 0.22; Ti -0.63 -2.31 2.08; Ti 1.04 -0.88 -2.97; O 1.06 1.07 -2.92; O -2.85 1.72 0.02; O -0.32 -2.12 -2.75; O -0.51 -0.83 3.41; O 1.65 0.59 3.36"}}, "barrier_to_diffusion_eV": {"r²SCAN+rVV10": 1.71, "rev-vdW-DF2": 1.69, "PBE0-D3(BJ)": 1.59, "r²SCAN": 1.69}, "the_step_across_that_top_in_r²SCAN+rVV10": {"gas's_move_Å": 2.4, "film's_largest_move_Å": 0.6, "smallest_ring_found_that_the_gas_passes_through": "Ti₅O₅", "top_above_the_minima_on_its_two_sides,_at_the_relaxations'_settings_eV": [0.06, 0.87]}}, "cell 2": {"search": "The potential tried 73 windows and relaxed 29 hops among 31 sites, in 22,755 force calls. The path repeats after 11.0 Å. DFT was run at 1 of its 4 tops, and at 3 of rival paths.", "highest_top": {"energy_above_the_free_gas_eV": {"r²SCAN+rVV10": 1.22, "rev-vdW-DF2": 1.28, "PBE0-D3(BJ)": 1.12, "r²SCAN": 1.33}, "r²SCAN+rVV10": {"it_is": "a converged saddle", "zero-point_energy_above_the_free_gas's_eV": 0.18, "gas's_wavenumbers_per_cm": [540, 610, 690, 990, 4430], "gas's_bonds_Å": [0.738], "nearest_contacts_Å": "H···O 2.03, H···O 2.11, H···O 2.26, H···O 2.29, H···O 2.33, H···Ti 2.48", "gas's_Bader_charge": -0.01, "from_its_centre_to_the_untouched_film's_nearest_atom_Å": 1.67, "film's_largest_move_Å": "O 0.52", "film's_strain_energy_eV": 0.4, "film's_bonds_changed": "none", "gas's_atoms_from_its_centre_Å": "H 0.11 -0.28 -0.21; H -0.11 0.28 0.21", "film's_atoms_within_4_Å_of_that_centre": "O 2.14 -0.30 -0.22; O -2.04 -0.45 0.66; O 0.20 1.92 -1.32; O 0.29 -0.18 2.42; O -1.00 -0.15 -2.26; Ti -2.32 0.35 -0.90; Ti 1.90 1.53 -0.79; Ti 2.06 -0.05 1.90; Ti -1.45 -1.10 2.22; O 1.99 1.70 1.24; O -2.38 2.05 -0.22; O 1.98 0.74 -2.60; O -0.72 -2.70 2.08; Ti 0.20 0.99 -3.35; O -2.86 -1.66 -1.56; O 2.69 -1.89 1.62; Ti 3.47 -1.57 -0.20; Ti -1.79 -1.72 -3.01; O -0.17 -2.87 -2.73"}}, "barrier_to_diffusion_eV": {"r²SCAN+rVV10": 1.23, "rev-vdW-DF2": 1.25, "PBE0-D3(BJ)": 1.18, "r²SCAN": 1.22}, "the_step_across_that_top_in_r²SCAN+rVV10": {"gas's_move_Å": 5.3, "film's_largest_move_Å": 0.1, "smallest_ring_found_that_the_gas_passes_through": "Ti₅O₅", "top_above_the_minima_on_its_two_sides,_at_the_relaxations'_settings_eV": [0.85, 1.23]}}, "cell 3": {"search": "The potential tried 74 windows and relaxed 80 hops among 39 sites, in 53,456 force calls. The path repeats after 15.0 Å. DFT was run at 7 of its 11 tops, and at 5 of rival paths.", "highest_top": {"energy_above_the_free_gas_eV": {"r²SCAN+rVV10": 1.56, "rev-vdW-DF2": 1.58, "PBE0-D3(BJ)": 1.52, "r²SCAN": 1.69}, "r²SCAN+rVV10": {"it_is": "a converged saddle", "zero-point_energy_above_the_free_gas's_eV": 0.19, "gas's_wavenumbers_per_cm": [480, 770, 870, 960, 4400], "gas's_bonds_Å": [0.737], "nearest_contacts_Å": "H···O 1.97, H···O 2.00, H···O 2.17, H···O 2.22, H···O 2.22, H···Ti 2.40", "gas's_Bader_charge": -0.03, "from_its_centre_to_the_untouched_film's_nearest_atom_Å": 1.83, "film's_largest_move_Å": "O 0.37", "film's_strain_energy_eV": 0.49, "film's_bonds_changed": "none", "gas's_atoms_from_its_centre_Å": "H 0.00 0.08 -0.36; H 0.00 -0.08 0.36", "film's_atoms_within_4_Å_of_that_centre": "O 1.56 -0.76 -1.29; O -0.05 2.27 0.01; O -1.36 -1.59 -0.90; O 0.84 0.10 2.13; O -2.02 0.31 1.04; Ti 0.50 -2.20 -0.94; Ti -1.87 1.74 -0.24; Ti 0.67 1.82 1.80; O -0.31 -2.40 1.16; Ti -2.01 -1.71 0.88; O 2.25 1.67 0.50; Ti 2.96 0.23 -0.62; O -2.84 0.85 -1.63; Ti 1.41 2.90 -1.03; O 3.18 -0.74 1.15; O -1.05 2.36 2.36; Ti 2.26 -0.94 2.80; O -1.48 2.84 -1.94; Ti -3.00 -1.13 -2.00; Ti -2.29 0.71 2.94; O 0.18 -2.70 -2.66; O 2.93 1.81 -1.80; O 2.10 -3.25 -0.47; O -1.76 -1.06 -3.38; O -3.71 -1.37 -0.20; O -2.50 -1.45 2.72"}}, "barrier_to_diffusion_eV": {"r²SCAN+rVV10": 1.37, "rev-vdW-DF2": 1.33, "PBE0-D3(BJ)": 1.38, "r²SCAN": 1.37}, "the_step_across_that_top_in_r²SCAN+rVV10": {"gas's_move_Å": 2.6, "film's_largest_move_Å": 0.6, "smallest_ring_found_that_the_gas_passes_through": "Ti₅O₅", "top_above_the_minima_on_its_two_sides,_at_the_relaxations'_settings_eV": [1.25, 0.08]}}, "cell 4": {"search": "The potential tried 73 windows and relaxed 47 hops among 39 sites, in 35,160 force calls. The path repeats after 10.8 Å. DFT was run at 2 of its 11 tops, and at 1 of rival paths.", "highest_top": {"energy_above_the_free_gas_eV": {"r²SCAN+rVV10": 1.42, "rev-vdW-DF2": 1.46, "PBE0-D3(BJ)": 1.34, "r²SCAN": 1.54}, "r²SCAN+rVV10": {"it_is": "a converged saddle", "zero-point_energy_above_the_free_gas's_eV": 0.21, "gas's_wavenumbers_per_cm": [410, 960, 1090, 1230, 4060], "gas's_bonds_Å": [0.758], "nearest_contacts_Å": "H···O 1.91, H···O 1.94, H···Ti 1.96, H···O 2.08, H···O 2.17, H···O 2.38", "gas's_Bader_charge": 0.04, "from_its_centre_to_the_untouched_film's_nearest_atom_Å": 1.83, "film's_largest_move_Å": "O 0.42", "film's_strain_energy_eV": 0.53, "film's_bonds_changed": "none", "gas's_atoms_from_its_centre_Å": "H 0.25 0.07 0.28; H -0.25 -0.07 -0.28", "film's_atoms_within_4_Å_of_that_centre": "Ti 1.02 -1.57 -0.47; O 1.37 0.15 -1.57; O -0.64 1.05 1.70; O -1.10 1.46 -1.05; O -0.29 -1.96 0.84; Ti -1.54 2.09 0.55; O 2.09 1.15 1.32; Ti -1.29 -0.72 2.32; O 0.09 -2.34 -1.76; Ti 0.31 1.49 -2.51; O 0.45 -0.64 3.08; O -2.85 -0.85 1.19; O 2.97 -1.24 -0.45; Ti 1.19 1.06 2.95; O 1.87 -3.06 0.53; Ti 3.20 0.05 -1.84; O 0.21 0.08 -3.78; O -3.35 -1.48 -1.32; Ti 0.27 -3.57 1.59; O -3.19 1.81 1.36; O 0.18 3.44 -1.96; O -0.86 3.82 0.78"}}, "barrier_to_diffusion_eV": {"r²SCAN+rVV10": 1.3, "rev-vdW-DF2": 1.28, "PBE0-D3(BJ)": 1.29, "r²SCAN": 1.3}, "the_step_across_that_top_in_r²SCAN+rVV10": {"gas's_move_Å": 4.8, "film's_largest_move_Å": 0.6, "smallest_ring_found_that_the_gas_passes_through": "Ti₄O₄", "top_above_the_minima_on_its_two_sides,_at_the_relaxations'_settings_eV": [1.03, 0.78]}}, "cell 5": {"search": "The potential tried 71 windows and relaxed 25 hops among 31 sites, in 23,706 force calls. The path repeats after 10.6 Å. DFT was run at 2 of its 7 tops, and at 0 of rival paths.", "highest_top": {"energy_above_the_free_gas_eV": {"r²SCAN+rVV10": 1.44, "rev-vdW-DF2": 1.49, "PBE0-D3(BJ)": 1.4, "r²SCAN": 1.57}, "r²SCAN+rVV10": {"it_is": "a converged saddle", "zero-point_energy_above_the_free_gas's_eV": 0.17, "gas's_wavenumbers_per_cm": [350, 650, 890, 1040, 4250], "gas's_bonds_Å": [0.749], "nearest_contacts_Å": "H···O 1.98, H···O 2.14, H···O 2.16, H···Ti 2.18, H···O 2.47, H···Ti 2.48", "gas's_Bader_charge": 0.0, "from_its_centre_to_the_untouched_film's_nearest_atom_Å": 1.11, "film's_largest_move_Å": "O 1.16", "film's_strain_energy_eV": 0.89, "film's_bonds_changed": "none", "gas's_atoms_from_its_centre_Å": "H -0.25 -0.11 -0.26; H 0.25 0.11 0.26", "film's_atoms_within_4_Å_of_that_centre": "O -1.29 1.51 -0.75; Ti -0.79 -1.49 1.34; O 0.88 -1.82 1.00; O 2.15 0.61 1.10; O 1.64 1.13 -1.57; O -2.30 -0.13 1.12; Ti 2.46 -1.02 0.33; Ti 0.19 2.04 -1.94; O -1.92 -2.14 -0.21; Ti -2.20 1.71 0.95; O -0.85 0.85 -3.00; O -1.05 1.92 2.39; O 2.15 -2.15 -1.21; O -0.39 -0.58 3.22; O 1.15 3.11 1.19; Ti -2.66 1.28 -2.07; O -1.01 -1.93 -2.94; Ti 2.87 2.25 1.21; O 1.51 -0.79 -3.46; O -1.04 -2.85 2.46; O 3.78 -0.24 -0.99; Ti 2.92 0.17 -2.66; Ti -3.67 -1.45 0.28; Ti -1.40 -3.29 -1.76; O 0.03 -3.91 -0.84"}}, "barrier_to_diffusion_eV": {"r²SCAN+rVV10": 1.27, "rev-vdW-DF2": 1.25, "PBE0-D3(BJ)": 1.3, "r²SCAN": 1.27}, "the_step_across_that_top_in_r²SCAN+rVV10": {"gas's_move_Å": 3.2, "film's_largest_move_Å": 0.5, "smallest_ring_found_that_the_gas_passes_through": "Ti₅O₅", "top_above_the_minima_on_its_two_sides,_at_the_relaxations'_settings_eV": [0.61, 0.62]}}}, "notes_on_the_results": {"doubts": ["The gas broke up or bonded to the film in r²SCAN+rVV10's runs at 1 of 54 sites and tops. Those runs are left out. Many starts force it into tight places, so that share isn't a likelihood. Such a reaction could hold it more tightly, or carry it through in another form. A path also has to go round any hop in which it reacts, which can make the barrier far higher.", "The search in cell 1 stopped at its limit, so a lower path is more likely to have been missed there."]}, "run_times": ["r²SCAN+rVV10 relaxation and vibrations of the free gas, in VASP (2 atoms): 198 s on 16 vCPUs (AMD EPYC).", "single points in r²SCAN+rVV10, then rev-vdW-DF2, then r²SCAN, then PBE0-D3(BJ), in VASP, 16 runs (2 to 110 atoms): 162 to 8,387 s each on 16 vCPUs (AMD EPYC, Intel Xeon).", "r²SCAN+rVV10 relaxation of the film alone, in VASP, 10 runs (108 atoms): 381 to 5,283 s each on 16 vCPUs (AMD EPYC, Intel Xeon).", "the search for sites and paths with the learned potential PET-MAD-S 1.6, 5 runs (110 atoms): 3,651 to 10,443 s each on 16 vCPUs (AMD EPYC, Intel Xeon).", "r²SCAN+rVV10 relaxation of the gas at a site, in VASP, 19 runs (110 atoms): 305 to 1,198 s each on 16 vCPUs (AMD EPYC, Intel Xeon).", "r²SCAN+rVV10 search for the saddle at a top, in VASP, 36 runs (110 atoms): 554 to 4,760 s each on 16 vCPUs (AMD EPYC, Intel Xeon).", "r²SCAN+rVV10 relaxations from both sides of the highest top, in VASP, 5 runs (110 atoms): 2,171 to 3,898 s each on 16 vCPUs (AMD EPYC, Intel Xeon).", "single points in r²SCAN+rVV10, in VASP, 10 runs (108 atoms): 473 to 1,467 s each on 16 vCPUs (AMD EPYC, Intel Xeon).", "r²SCAN+rVV10 vibrations of the gas in the held film, in VASP, 10 runs (110 atoms): 868 to 2,348 s each on 16 vCPUs (AMD EPYC, Intel Xeon)."]}